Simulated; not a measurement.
{"subject": "Diffusion of one Mn adatom on Ti(0001) under 1.5% of biaxial compression", "series": ["Adatoms on Ti(0001) under 1.5% of biaxial compression, in which the adatom changes", "Mn adatoms on Ti(0001), under strain, in which the biaxial strain changes"], "substrate": "The cell has Ti₆₄ and one adatom, in 11.43 × 11.43 Å at 60°, and is 22.2 Å high. It was cut from the hcp crystal (a = 2.901 Å in PBEsol, and r²SCAN+rVV10's c/a of 1.580), with close-packed rows along x, and its lowest 32 atoms are held. In PBEsol the slab's moments of over 0.3 μB are all parallel. The clean slab was relaxed in each semilocal method, also from one random shake, which found nothing lower by over 0.02 eV. No other reconstruction was tried, whatever the real face does.", "method": {"PBEsol": "Plane-wave PAW in the DFT code, with a cutoff of 420 eV (the middle of a smooth one), 3 × 3 k-points centred on Γ, Gaussian smearing of 0.15 eV extrapolated to zero, and a dipole correction. Spin is collinear, with a free moment. Each site and saddle is converged to 0.03 eV/Å on DFT's own forces, and each saddle's DFT curvature along its path is negative or nearly zero, unless a doubt says otherwise. Forces had an SCF tolerance of 1e-6 eV an atom, which is looser than the default. Each energy had the default, and the program's search for lower electronic states. In a magnetic slab that search keeps the order of the slab's moments.", "r²SCAN+rVV10": "Converged in the same way at its own lattice constant (+0.9%), with a cutoff of 510 eV. PBEsol's points didn't give its barriers, so it had a search of its own, from those paths.", "RPBE": "Converged in the same way at its own lattice constant (+2.3%), with a cutoff of 420 eV. PBEsol's points didn't give its barriers, so it had a search of its own, from those paths.", "search": "The learned potential PET-OMat-S v1.0.0, corrected to this case's 22 PBEsol points, proposed the structures. From 6 unlike places it found 2 sites and traced 2 paths between sites, and 6 exchanges with one surface atom, of which DFT followed the lowest if it came within about 0.6 eV of the hops. Every energy here is DFT's, but which sites a saddle joins, and the stability of each point in other directions, rest on that corrected potential. An exchange that DFT didn't follow can still end far below the adatom's lowest site.", "left_out": "The energies have no zero-point or thermal part, and no spin–orbit coupling. The cell is neutral, and the surface has no defects but those named."}, "known_errors": ["No measurement on a strained, capped, alloyed or partly covered metal was compared. Against 87 measured barriers on flat faces, mostly of metals, r²SCAN+rVV10's median error is 26% (0.08 eV), more often too high than too low, which misses our mark of 20%. Between cases that share an adatom or a substrate and differ by over 0.1 eV, it has the right order in 169 of 186 pairs, with a mean error of 47% of the mean difference. The measurements have errors too, and those of different laboratories sometimes differ severalfold. On the 67 that all three have, the median errors are 25% in r²SCAN+rVV10, 26% in PBEsol and 19% in RPBE.", "Against 26 measured adsorption energies of metal atoms, nearly all on metals, r²SCAN+rVV10's median error is 26% (0.53 eV; always guessing the measured median gives 15%), and it binds too strongly in 21. That misses our mark of 10%.", "A harder search from other starts, begun on another potential, was made for 24 random cases of this sort. It changed none of 31 barriers by over 0.03 eV, and 2 more had a value in only one of the searches. Rearranged structures are only met by chance, and it met one over 0.1 eV below the usual search's lowest in 1 of those cases. In one its lowest site was 1.6 eV (20%) higher.", "In 15 random cases on flat metals, two more layers with a finer k-mesh and more vacuum changed barriers by a mean of 0.01 eV (2% of their mean size) and at most 0.03 eV, and adsorption energies by a mean of 0.04 eV (1% or less of their mean size) and at most 0.14 eV. In 1 case the larger cell gave no barrier. In one more the two cells' lowest sites were unlike structures, 2.8 eV apart.", "In 11 random cases on flat metals, a wider cell changed barriers by a mean of 0.01 eV (3% of their mean size) and at most 0.07 eV, and adsorption energies by a mean of 0.04 eV (1% of their mean size) and at most 0.11 eV. In one more the two cells' lowest sites were unlike structures, 1.1 eV apart."], "meanings": "An adsorption energy is from the clean slab and the free atom, and is negative where the atom binds. A barrier for hopping is the highest saddle on the lowest route that was found from the adatom's lowest site to a copy of it, less that site's energy. A structure counts as rearranged, and not as a site, if an atom of the slab has left its place, or if the adatom lies over 2 Å below where it would touch the slab from above (by covalent radii).", "doubts": ["Some of these results are doubtful; see the notes after them."], "energies_eV": {"barrier for hopping, in the easiest direction": {"PBEsol": 0.125, "RPBE": 0.014}, "adsorption energy": {"PBEsol": -3.755, "r²SCAN+rVV10": -3.206, "RPBE": -2.833}}, "not_found": ["r²SCAN+rVV10 has no barrier for hopping in the easiest direction, as it didn't converge on a saddle at the top of the path."], "agreement_between_methods": ["The barrier for hopping spans 0.111 eV among these 2 methods, or 160% of their mean size.", "The adsorption energy spans 0.922 eV among these 3 methods, or 28% of their mean size.", "They agree on the sign of each energy that more than one of them gives."], "rates_per_second": {"about": "At 25, 100, 250 and 400 °C, for crossing one copy of that saddle from the site that its barrier counts from, by transition-state theory with no tunnelling or recrossing. Every method takes PBEsol's prefactors, which treat the adatom alone, on a held slab, as a quantum harmonic oscillator. The prefactors haven't been checked against measurements, and an error of 0.1 eV in a barrier changes a rate 49-fold at 25 °C and 5.6-fold at 400 °C.", "hopping, in the easiest direction": {"prefactor": "5.3e12, 5.2e12, 5.2e12, 5.1e12 (from vibrations of 2.5, 2.5 and 7.4 THz at the site, and 2.1 and 4.3 THz across the saddle)", "note": "The barrier is under 3 kT from 25 °C in RPBE, and from 250 °C in PBEsol. The motion is then no longer by separate hops, and the rate is only a scale.", "PBEsol": "4.1e10, 1.1e11, 3.2e11, 5.9e11", "RPBE": "3.1e12, 3.4e12, 3.8e12, 4.0e12", "fastest_over_slowest": "75, 32, 12, 6.8"}}, "routes_in_PBEsol": {"barrier for hopping, in the easiest direction": "Routes of this height span the whole plane. On the corrected potential one of them has 3 moves, of 0.6, 1.9 and 0.6 Å, and advances by (-1.4, 2.5) Å."}, "sites_and_saddles_in_PBEsol": {"lowest site": {"place": "an fcc hollow (above no atom of the second layer)", "nearest_neighbours_A": "3 Ti at 2.23", "height_over_the_clean_slab's_outermost_atom_A": 1.41, "most_displaced_atom_of_the_slab": "Ti, by 0.20 Å", "adatom's_Hirshfeld_moment_muB_along_the_top_layer's": -0.18, "change_in_the_work_function_eV": -0.14, "atoms_around_the_adatom_A": "Mn 0.00 0.00 0.00; Ti -1.40 0.80 -1.54; Ti 1.39 0.80 -1.54; Ti 0.00 -1.62 -1.54; Ti 0.00 3.16 -1.27; Ti 2.74 -1.59 -1.27; Ti -2.74 -1.59 -1.27; Ti 0.00 1.68 -3.70; Ti -1.46 -0.85 -3.70; Ti 1.46 -0.85 -3.70"}, "saddle of the hop": {"energy_over_the_lowest_site_eV": 0.125, "place": "0.5 Å from an hcp hollow (above an atom of the second layer)", "nearest_neighbours_A": "1 Ti at 2.42, 2 Ti at 2.66", "height_over_the_clean_slab's_outermost_atom_A": 1.88, "most_displaced_atom_of_the_slab": "Ti, by 0.24 Å", "adatom's_Hirshfeld_moment_muB_along_the_top_layer's": -3.78, "change_in_the_work_function_eV": -0.27, "adatom's_rough_share_of_the_motion_along_the_path": 0.78, "atoms_around_the_adatom_A": "Mn 0.00 0.00 0.00; Ti -1.01 -0.57 -2.12; Ti 1.79 -0.54 -1.89; Ti 0.41 1.84 -1.89; Ti 0.40 -3.00 -1.73; Ti -2.41 1.86 -1.72"}, "other site 1": {"energy_over_the_lowest_site_eV": 0.015, "place": "0.3 Å from a bridge", "nearest_neighbours_A": "1 Ti at 2.37, 1 Ti at 2.38, 1 Ti at 2.67", "height_over_the_clean_slab's_outermost_atom_A": 1.69, "most_displaced_atom_of_the_slab": "Ti, by 0.23 Å", "adatom's_Hirshfeld_moment_muB_along_the_top_layer's": -3.04, "change_in_the_work_function_eV": -0.22, "atoms_around_the_adatom_A": "Mn 0.00 0.00 0.00; Ti -1.46 0.29 -1.85; Ti 1.47 0.29 -1.85; Ti 0.01 -2.10 -1.65; Ti 0.01 2.58 -1.54; Ti -2.80 -2.18 -1.58; Ti 2.82 -2.18 -1.59; Ti 0.01 1.14 -3.98"}}, "in_the_other_searches": {"r²SCAN+rVV10": {"lowest site": {"place": "the site atop an atom", "nearest_neighbours_A": "1 Ti at 2.36", "size_of_the_adatom's_moment_muB": 4.65}}, "RPBE": {"lowest site": {"place": "a bridge", "nearest_neighbours_A": "1 Ti at 2.56, 1 Ti at 2.57, 1 Ti at 2.96", "size_of_the_adatom's_moment_muB": 3.88}, "saddle of the easiest hop": {"place": "0.4 Å from an hcp hollow (above an atom of the second layer)", "nearest_neighbours_A": "1 Ti at 2.62, 1 Ti at 2.63, 1 Ti at 2.84", "size_of_the_adatom's_moment_muB": 4.11}}}, "clean_surface": {"work_function_eV": {"PBEsol": 4.54, "r²SCAN+rVV10": 4.06, "RPBE": 4.06}, "top_layer's_d_band_centre_from_the_Fermi_level_eV": {"PBEsol": {"Ti": 1.08}}, "largest_Hirshfeld_moment_of_an_atom_muB": {"PBEsol": 0.66, "r²SCAN+rVV10": 1.59, "RPBE": 1.11}}, "free_atom": {"moment_muB": {"PBEsol": 5.0, "r²SCAN+rVV10": 5.0, "RPBE": 5.0}}, "notes_on_the_results": {"doubts": ["The search met a structure in which the atom has gone beneath the surface, or displaced or reacted with its atoms, and which is 0.58 eV lower in RPBE. So any barriers are those of a metastable adatom, and the barrier to that structure, which wasn't calculated, may be lower.", "The separate search in RPBE gave a lower barrier for hopping in the easiest direction. Its saddle isn't quite PBEsol's, so the difference may be a missed path's, and not the functional's.", "For the lowest site and clean slab, the program warned in PBEsol that it couldn't confirm the electronic state as the lowest.", "The methods give the adatom unlike spins at its lowest site, with 0.2 μB in PBEsol, 4.6 μB in r²SCAN+rVV10 and 3.9 μB in RPBE."]}, "run_times": ["r²SCAN+rVV10 relaxation of a bulk metal in the DFT code (2 atoms): 12 s on 8 vCPUs (AMD EPYC).", "r²SCAN+rVV10 relaxation of a clean slab (64 atoms): 1,261 s on 16 vCPUs (AMD EPYC).", "PBEsol relaxation of a bulk metal in the DFT code (2 atoms): 9 s on 8 vCPUs (AMD EPYC).", "PBEsol relaxation of a clean slab, 2 runs (64 atoms): 81 to 819 s each on 16 vCPUs (AMD EPYC, Intel Xeon).", "search for sites and paths on the learned potential PET-OMat-S v1.0.0 (65 atoms): 89 s on 8 vCPUs (Intel Xeon).", "PBEsol single points that steer the search in the DFT code, 3 runs (65 atoms): 18 to 27 s each on one H100.", "search for sites and paths on the learned potential PET-OMat-S v1.0.0, corrected to the DFT points so far, 16 runs (65 atoms): 77 to 785 s each on 8 vCPUs (AMD EPYC, Intel Xeon).", "PBEsol points that settle a minimum, and its search for lower states, in the DFT code, 3 runs (65 atoms): 57 to 95 s each on one H100.", "PBEsol points that settle a saddle, and its search for lower states, in the DFT code, 2 runs (65 atoms): 47 to 65 s each on one H100.", "PBEsol single point of a clean slab, with the search for lower states, in the DFT code (64 atoms): 470 s on 16 vCPUs (AMD EPYC).", "PBEsol states of a free atom in the DFT code (1 atoms): 10 s on 8 vCPUs (AMD EPYC).", "PBEsol single points for the adatom's vibrations in the DFT code, 2 runs (65 atoms): 36 to 37 s each on one H100.", "r²SCAN+rVV10 single point of a clean slab, with the search for lower states, in the DFT code (64 atoms): 34 s on one H100.", "r²SCAN+rVV10 states of a free atom in the DFT code (1 atoms): 39 s on 8 vCPUs (AMD EPYC).", "r²SCAN+rVV10 points that settle a saddle, and its search for lower states, in the DFT code, 11 runs (65 atoms): 57 to 265 s each on one H100.", "r²SCAN+rVV10 points that settle a minimum, and its search for lower states, in the DFT code, 6 runs (65 atoms): 67 to 93 s each on one H100.", "r²SCAN+rVV10 single points that steer the search in the DFT code (65 atoms): 30 s on one H100.", "RPBE relaxation of a bulk metal in the DFT code (2 atoms): 9 s on 8 vCPUs (AMD EPYC).", "RPBE relaxation of a clean slab, 2 runs (64 atoms): 89 to 348 s each on 16 vCPUs (AMD EPYC, Intel Xeon).", "RPBE single point of a clean slab, with the search for lower states, in the DFT code (64 atoms): 494 s on 16 vCPUs (Intel Xeon).", "RPBE states of a free atom in the DFT code (1 atoms): 13 s on 8 vCPUs (AMD EPYC).", "RPBE points that settle a saddle, and its search for lower states, in the DFT code, 5 runs (65 atoms): 58 to 130 s each on one H100.", "RPBE points that settle a minimum, and its search for lower states, in the DFT code, 5 runs (65 atoms): 57 to 109 s each on one H100.", "RPBE single points that steer the search in the DFT code, 3 runs (65 atoms): 15 to 35 s each on one H100."]}